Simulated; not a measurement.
{"formula": "Y3Rh2B2N3", "space_group": "I4/mmm", "property": "Bader charges", "method": {"name": "r²SCAN, with Bader's analysis of the density", "program": "our DFT code", "known_error": "In our tests on over 100 crystals, our DFT code's and VASP's mean charges of an element differed by 0.01 e in the median, and by about 0.3 e at most, in perchlorates, where our DFT code's match a calculation with all the electrons."}, "notes": ["Sites are numbered by element in the order of the structure's list, and are given only where an element's atoms differ by 0.05 e or more.", "A Bader charge is not an oxidation state: in a salt it's usually smaller, and in an alloy it also counts how the atoms share the space.", "Our own script averages the atoms' charges, and gives any maximum of the density on a bond between two like atoms of a non-metal or metalloid to those atoms.", "Electrons between the atoms, as in an electride, count as an atom's unless the density has a maximum there."], "values": {"mean_charges_e": {"Y": 1.96, "Rh": -0.54, "B": 0.72, "N": -2.08}, "charges_of_unlike_sites_e": {"N1": -1.98, "N2": -2.13}, "mean_basin_volumes_Å3": {"Y": 13.5, "Rh": 15.7, "B": 5.5, "N": 16.1}}, "structure": {"cell": {"a": 3.635, "c": 19.883}, "sites": [["Y", "2a", 0, 0, 0], ["Y", "4e", 0, 0, 0.3798], ["Rh", "4d", 0, 0.5, 0.25], ["B", "4e", 0, 0, 0.1906], ["N", "2b", 0, 0, 0.5], ["N", "4e", 0, 0, 0.1157]], "relaxed_in": "r²SCAN", "starting_structure": "a calculated one from the Alexandria database"}, "ground_state": {"method": "r²SCAN", "program": "our DFT code", "energy_above_hull_meV_per_atom": 16, "magnetic_order": "none"}, "run_times": {"this_property": ["Our DFT code, r²SCAN single point with Bader charges (10 atoms, 675 k-points): 26 s on 4 vCPUs (AMD EPYC)."]}}